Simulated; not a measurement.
{"formula": "Pt2Ga2O7", "space_group": "Fd-3m", "property": "Bader charges", "method": {"name": "r²SCAN, with Bader's analysis of the density", "program": "our DFT code", "known_error": "In our tests on over 100 crystals, our DFT code's and VASP's mean charges of an element differed by 0.01 e in the median, and by about 0.3 e at most, in perchlorates, where our DFT code's match a calculation with all the electrons."}, "notes": ["Sites are numbered by element in the order of the structure's list, and are given only where an element's atoms differ by 0.05 e or more.", "A Bader charge is not an oxidation state: in a salt it's usually smaller, and in an alloy it also counts how the atoms share the space.", "Our own script averages the atoms' charges, and gives any maximum of the density on a bond between two like atoms of a non-metal or metalloid to those atoms.", "The values leave out spin–orbit coupling.", "The remaining notes are on the crystal's structure and ground state.", "In our tests on compounds of Rh, Ir, Pd, Pt or Au with oxygen or a halogen, the gap in r²SCAN was typically 30 to 50% narrower than HSE06's, which may itself be too wide."], "structure": {"origin_choice": 2, "cell": {"a": 9.664}, "sites": [["Pt", "16c", 0, 0, 0], ["Ga", "16d", 0.5, 0.5, 0.5], ["O", "8b", 0.375, 0.375, 0.375], ["O", "48f", 0.3523, 0.125, 0.125]], "relaxed_in": "r²SCAN", "starting_structure": "a calculated one from the Alexandria database"}, "values": {"mean_charges_e": {"Pt": 1.66, "Ga": 1.94, "O": -1.03}, "charges_of_unlike_sites_e": {"O1": -1.25, "O2": -0.99}, "mean_basin_volumes_Å3": {"Pt": 12.6, "Ga": 8.1, "O": 10.2}}, "ground_state": {"method": "r²SCAN", "program": "our DFT code", "energy_above_hull_meV_per_atom": 107, "magnetic_order": "none"}, "run_times": {"this_property": ["Our DFT code, r²SCAN single point with Bader charges (22 atoms, 6×6×6 k-mesh): 25 s on 4 vCPUs (Intel Xeon)."]}}